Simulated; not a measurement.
{"formula": "CsReO4", "space_group": "Pnma", "property": "spin–orbit splittings at the band edges", "method": {"name": "r²SCAN with spin–orbit coupling", "program": "dft", "known_error": "In our tests on 11 semiconductors with no atom heavier than tellurium, r²SCAN's split-off energies were typically 5% under the measured ones (in Carrier and Wei, arXiv:cond-mat/0403409), while its gaps are usually too narrow, and its spin splittings have had only one test against measurement (Sakano et al., arXiv:1205.3005)."}, "notes": ["The bands, and so the gap, were made self-consistent with spin–orbit coupling, with no atom moved.", "The crystal has an inversion, which with time reversal keeps every level twofold, so no band's spins are split.", "Coordinates of k are in the reciprocal axes of the conventional cell.", "The remaining notes are on the crystal's structure and ground state.", "The gap in r²SCAN is typically 20 to 30% too narrow, by our tests."], "structure": {"cell": {"a": 5.719, "b": 6.04, "c": 14.295}, "sites": [["Cs", "4c", 0.0267, 0.25, 0.1286], ["Re", "4c", 0.4543, 0.25, 0.882], ["O", "4c", 0.1266, 0.25, 0.5187], ["O", "4c", 0.1615, 0.25, 0.9136], ["O", "8d", 0.0134, 0.0163, 0.6836]], "relaxed_in": "r²SCAN", "starting_structure": "a calculated one from the Materials Project"}, "values": {"r²SCAN_gap_without_the_coupling_eV": 4.94, "r²SCAN_gap_with_the_coupling_eV": 4.91, "valence_top_at": "near k = (0.33, 0, 0)", "conduction_bottom_at": "Γ", "valence_spin_splitting_meV": 0, "valence_spin_splitting_coefficient_α_eV_Å": 0, "conduction_spin_splitting_meV": 0, "conduction_spin_splitting_coefficient_α_eV_Å": 0}, "ground_state": {"method": "r²SCAN", "program": "dft", "energy_above_hull_meV_per_atom": 0, "magnetic_order": "none"}, "notes_on_the_results": {"notes": ["Without the coupling, neither edge is a threefold level that lies clear of the other bands, so no split-off energy is given."]}, "run_times": {"this_property": ["r²SCAN+SOC single point with band energies (24 atoms, 18 k-points, with a search for the band edges over many further k-points): 24 s on 16 vCPUs (AMD EPYC)."]}}